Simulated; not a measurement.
{"material": "an amorphous solid of 25.7% As, 4.3% Ge, 11.4% Pb, 58.6% Se by atoms", "nominal_atomic_percent": {"As": 25.71, "Ge": 4.29, "Pb": 11.43, "Se": 58.57}, "how_its_cells_were_made": "The learned potential PET-MAD-S 1.6 cooled 6 melts of about 101 atoms (starting temperature 1100 to 1300 K) at 9 to 9.9 K/ps, under 1 GPa and with its pressure corrected to DFT's, to 45% of their starting temperature, and then to 300 K in a few ps. VASP, in r²SCAN+rVV10 without spin, then relaxed each glass's atoms and volume at 0 K. The melts were cooled under a load, which was chosen to bring six trial glasses near their measured densities. So fast a quench leaves more disorder than a real glass has, and the composition may really crystallise or unmix.", "cell": "Number 4 of 6. One cell's values scatter about the glass's.", "atoms_in_the_cell": {"As": 26, "Ge": 4, "Pb": 11, "Se": 58}, "structure": {"method": "A learned potential's quench, last relaxed in r²SCAN+rVV10 by our DFT code.", "cubic_cell_side_angstrom": 14.101, "positions_angstrom": {"As": [[9.96, 11.61, 10.31], [6.16, 11.27, 13.47], [0.27, 9.58, 6.89], [9.7, 9.07, 0.41], [3.92, 14.04, 13.36], [2.55, 0.31, 2.76], [5.91, 8.05, 4.42], [11.14, 3.7, 6.7], [11.87, 4.29, 1.54], [3.2, 5.43, 4.23], [4.09, 9.72, 9.99], [12.07, 11.21, 7.5], [1.07, 3.91, 6.57], [1.95, 8.79, 4.72], [8.4, 9.8, 2.43], [8.94, 8.11, 9.25], [1.92, 10.9, 3.43], [7.91, 2.25, 3.11], [1.53, 3.67, 10.48], [2.81, 13.37, 9.79], [8.22, 1.21, 6.53], [13.56, 1.66, 4.12], [10.09, 0.96, 12.24], [2.28, 7.76, 12.35], [5.2, 13.85, 5.34], [10.9, 13.24, 4.71]], "Ge": [[12.87, 2.99, 12.3], [6.38, 3.6, 0.49], [5.0, 6.37, 9.19], [12.57, 7.2, 0.52]], "Pb": [[9.58, 13.27, 1.2], [7.78, 5.05, 7.01], [7.91, 10.94, 6.41], [6.1, 2.44, 10.3], [5.92, 7.03, 13.15], [12.65, 0.73, 9.29], [12.51, 7.37, 10.49], [1.26, 12.78, 6.23], [13.28, 12.0, 0.73], [2.12, 3.36, 0.4], [11.52, 7.05, 5.69]], "Se": [[10.34, 12.96, 8.31], [11.42, 8.39, 2.16], [12.01, 10.28, 9.73], [9.81, 4.51, 4.89], [0.59, 12.7, 9.15], [13.44, 8.63, 12.99], [13.86, 7.49, 7.64], [6.64, 2.6, 5.24], [11.2, 1.33, 3.75], [0.1, 4.97, 12.01], [8.6, 2.63, 8.45], [12.58, 2.23, 0.43], [11.06, 5.54, 13.72], [7.25, 6.53, 10.06], [0.28, 13.58, 3.34], [7.96, 10.37, 9.37], [8.32, 14.08, 10.78], [6.5, 13.83, 7.42], [6.19, 1.46, 1.57], [1.08, 10.03, 1.42], [9.88, 7.76, 11.4], [3.9, 11.61, 8.49], [3.22, 0.65, 6.24], [7.88, 8.06, 5.72], [13.77, 1.04, 6.42], [4.27, 11.11, 2.92], [13.14, 4.46, 5.34], [2.08, 6.16, 6.29], [2.89, 12.31, 11.93], [7.53, 9.63, 12.68], [4.81, 4.26, 8.24], [8.56, 13.16, 4.31], [10.87, 2.95, 10.98], [1.77, 9.28, 10.53], [10.71, 5.64, 8.11], [2.73, 7.36, 2.92], [14.07, 4.22, 8.69], [3.9, 2.07, 12.36], [11.91, 13.61, 11.86], [13.93, 5.61, 1.73], [0.5, 1.6, 11.39], [8.12, 4.36, 1.99], [7.36, 3.87, 12.47], [5.56, 5.68, 4.63], [4.51, 5.02, 0.86], [13.67, 9.26, 4.59], [10.61, 11.1, 13.62], [6.91, 13.62, 12.64], [3.85, 8.91, 13.65], [1.8, 0.21, 0.44], [4.76, 11.38, 5.2], [3.81, 6.04, 11.25], [11.32, 11.75, 2.86], [4.36, 8.32, 8.0], [7.2, 11.74, 1.58], [2.47, 2.6, 3.14], [6.87, 8.0, 2.14], [10.61, 9.91, 6.21]]}}, "density": {"method": "The volume that VASP's r²SCAN+rVV10 gave after the learned potential's quench.", "known_error": "It was about 4% under the measured density in 32 chalcogenide glasses and films.", "g_per_cm3": 5.39}, "thermal_conductivity": {"method": "Calculated by the harmonic theory of Allen and Feldman, in r²SCAN+rVV10 without spin, by our plane-wave PAW DFT code. That relaxed the cell's atoms again at its volume, to 0.003 eV/Å, and found its force constants by perturbation theory, at 420 eV and Γ. They were interpolated to 4×4×4 wavevectors. The long-ranged forces of the Born charges are left out in this cell, where the filled and empty levels at that k-point, which may be a defect's, lie within 0.5 eV, and the levels there are smeared by 0.05 eV. A mode's diffusivity sums its couplings to the others by the heat flux, and we gave that sum's delta function a Gaussian's standard deviation of 0.36 meV, which is four spacings of the lower half of the modes. The modes have Bose–Einstein statistics, and the structure is frozen at every temperature. Anharmonicity, the long free paths of sound waves, any electrons' heat and a film's interfaces are left out.", "known_error": "It usually reads low, and it failed its check on changes. For about 35 chalcogenide glasses and films at room temperature, it gave a median of about 0.75 of the measured value, and 0.6 to 1.15 for eight in ten. Most bulk selenides read about 0.7, as did Ge₂Sb₂Te₅, the best-measured film, while one laboratory's films and two Te-rich glasses mostly read high. It followed the changes among bulk Ge–Ga–Se glasses, but among like tellurides it did worse than assuming none. Other temperatures are unchecked, and many such glasses soften or crystallise below 600 K.", "at_300_k_w_per_m_k": 0.152, "along_x_y_and_z_at_300_k_w_per_m_k": [0.157, 0.158, 0.139], "by_temperature_w_per_m_k": {"100 K": 0.139, "150 K": 0.146, "200 K": 0.149, "250 K": 0.151, "300 K": 0.152, "400 K": 0.152, "500 K": 0.153, "600 K": 0.153}}, "run_times": ["r²SCAN+rVV10 relaxation, perturbation theory and Allen–Feldman sums in our DFT code (99 atoms): 4,035 s on 16 vCPUs (AMD EPYC)."]}